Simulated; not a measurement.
{"formula": "CuFeAlS4", "space_group": "P4_122", "property": "altermagnetism and spin splitting", "method": {"name": "r²SCAN", "program": "The DFT code and BoltzTraP2 26.3.1", "known_error": "Its classing of a given order agreed with a second analysis for all 137 antiferromagnets in our tests, and r²SCAN overstated the largest splitting by 40% in the one metal that we set against photoemission (Yang et al., arXiv:2405.12575)."}, "notes": ["In the calculated order, spins are opposed in half of the Fe–Fe pairs at 3.42 Å. The real crystal's pattern can be another.", "The remaining notes are on the crystal's structure and ground state.", "r²SCAN can give a metal moments that are too large, or that the real one lacks, and can choose the wrong order."], "caution": "Some of these results are doubtful; see the notes after them.", "values": {"is_altermagnet": true, "largest_spin_moment_within_a_sphere_μB": 2.09, "wave_type": "d", "mean_splitting_in_the_top_1_eV_of_filled_states_eV": 0.027, "mean_splitting_in_the_bottom_1_eV_of_empty_states_eV": 0.028, "largest_splitting_in_those_filled_states_eV": 0.151, "largest_spin_polarisation_of_a_current_percent": 39, "is_clearly_below_other_sorts_of_order": false, "best_other_order_less_best_altermagnet_meV_per_magnetic_atom": 0.6}, "structure": {"cell": {"a": 6.914, "c": 9.712}, "sites": [["Cu", "4c", 0.2462, 0.2462, 0.375], ["Fe", "4a", 0, 0.247, 0], ["Al", "4b", 0.5, 0.2496, 0], ["S", "8d", 0.015, 0.2431, 0.7614], ["S", "8d", 0.2431, 0.4804, 0.9968]], "relaxed_in": "r²SCAN", "starting_structure": "a calculated one from the Open Quantum Materials Database"}, "ground_state": {"method": "r²SCAN", "program": "dft", "energy_above_hull_meV_per_atom": 59, "magnetic_order": "antiferromagnetic"}, "notes_on_the_results": {"notes": ["It is an altermagnet, of d-wave type. No translation or inversion takes one spin's atoms to the other's, but a twofold rotation does. So the two spins' bands are split, with a sign that changes across two surfaces through Γ. Of the orders that were searched, the best that isn't an altermagnet lies within 4 meV per Fe of it, which is too close to rank. That compares the best order of each sort on the structure and k-points of the search's rougher runs, and so leaves out what each gains by relaxing. An order that alternates from cell to cell is no altermagnet. For each of the 5 distinct ways to double the cell, the one that is most like this order was also run, with no atom moved from this order's own relaxed structure. The lowest of those, which alternates across the (100) planes, lies within 4 meV per Fe of it, which is too close to rank. The energy that is given for the best other order counts the lowest of the doubled cells too.", "The splittings leave out spin–orbit coupling, and are between each band and the same band of the other spin at its k-point. A mean splitting is over a mesh of 251 k-points that is skewed to keep off the planes where symmetry allows no splitting. The largest splitting found in the top 1 eV of the filled states is 0.15 eV, between −0.49 and −0.34 eV from the Fermi level, at a point near k = (0.17, 0.04, 0.18). Bands are paired in order of energy, which understates a splitting where they cross. By BoltzTraP2, at 300 K and with one relaxation time for both spins, a current is polarised by up to 39%, one way along [1 1 1] and the other way along [1 1 −1]. Here k is in the reciprocal axes of the conventional cell.", "The remaining notes are on the crystal's structure and ground state.", "In its magnetic order, a distortion strains the crystal by up to 0.4% and shifts atoms by up to 0.02 Å, which is averaged out in the structure that is given.", "The ground state's bands, in r²SCAN, touch or overlap only slightly, and that functional can close a real gap."]}, "run_times": {"this_property": ["r²SCAN single point with band energies (28 atoms, 192 k-points, bands at 125 k-points, spin-polarised): 7.8 min on 16 vCPUs (Intel Xeon).", "BoltzTraP2, band interpolation and Boltzmann transport for one spin (28 atoms, 10 bands, 141 irreducible k-points): 3 s on 16 vCPUs (AMD EPYC).", "r²SCAN single point, 6 runs (spin-polarised): from 91 s (28 atoms, 128 k-points) to 3.5 min (56 atoms, 64 k-points) on 16 vCPUs, summing to 16 min.", "Together these used 6.3 vCPU-hours."]}}